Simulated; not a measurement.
{"formula": "SrNi2Zn2", "space_group": "Fddd", "property": "Bader charges", "method": {"name": "r²SCAN, with Bader's analysis of the density", "program": "our DFT code", "known_error": "In our tests on over 100 crystals, our DFT code's and VASP's mean charges of an element differed by 0.01 e in the median, and by about 0.3 e at most, in perchlorates, where our DFT code's match a calculation with all the electrons."}, "notes": ["A Bader charge is not an oxidation state: in a salt it's usually smaller, and in an alloy it also counts how the atoms share the space.", "Our own script averages the atoms' charges, and gives any maximum of the density on a bond between two like atoms of a non-metal or metalloid to those atoms.", "Electrons between the atoms, as in an electride, count as an atom's unless the density has a maximum there."], "values": {"mean_charges_e": {"Sr": 1.37, "Ni": -0.51, "Zn": -0.17}, "mean_basin_volumes_Å3": {"Sr": 18.8, "Ni": 17.4, "Zn": 18.3}}, "structure": {"origin_choice": 2, "cell": {"a": 5.487, "b": 10.312, "c": 12.752}, "sites": [["Sr", "8a", 0.125, 0.125, 0.125], ["Ni", "16g", 0.125, 0.125, 0.5184], ["Zn", "16f", 0.125, 0.4353, 0.125]], "relaxed_in": "r²SCAN", "starting_structure": "a calculated one from the Alexandria database"}, "ground_state": {"method": "r²SCAN", "program": "our DFT code", "energy_above_hull_meV_per_atom": 85, "magnetic_order": "none"}, "run_times": {"this_property": ["Our DFT code, r²SCAN single point with Bader charges (10 atoms, 500 k-points): 93 s on 4 vCPUs (Intel Xeon)."]}}